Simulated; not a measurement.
{"defect": "Mg in place of Ga", "passivant": "H", "place": "6.2 Å into the GaN from interface 1, the Ga face, (0001), of GaN under Al₂O₃", "stack": "Al₂O₃ on GaN(0001)", "series": ["H beside Mg on the Ga site of GaN in a stack of Al₂O₃ on GaN(0001), by its depth at interface 1, the Ga face, (0001), of GaN under Al₂O₃"], "model": "The clean cell has 285 atoms and is 11.5 × 11.5 Å in the plane. It repeats 13 Å of GaN and 11 Å of amorphous Al₂O₃, with no vacuum. The cell is a periodic stack of 13 Å of GaN(0001), at its own r²SCAN lattice in the plane, and 11 Å of amorphous Al₂O₃, of about 3.2 g/cm³. The channel's two faces have 14 Ga–O, 12 N–Al, 3 N–H and 1 Ga–H bonds. The film has just enough oxygen to close every shell. The learned potentials NEP89 and PET-MAD melted the film and cooled it over about 110 ps, with restraints that kept the faces' chosen bonds, the layers and a small dipole, and hindered its crystallising. It was chosen from several such quenches for a clean gap and a weak field in the channel, in r²SCAN. r²SCAN made and undid 24 defects in it, to let it settle, and relaxed its atoms and its period. A real interface has many local structures, and this is only one model. The disorder of so small a cell leaves a built-in field of about 0.9 V/nm in the film, in HSE06, which shifts its levels with depth. The Al₂O₃ has partly ordered, following the crystal, with its O in five planes, so it is no true glass, though its band edges are taken as the glass's.", "method": "Plane-wave PAW DFT in our DFT code, with waves that fade out about a cutoff of 510 eV and end at 561, the one k-point (¼, ¼, ¼) and 0.01 eV of Gaussian smearing. The meta-GGA r²SCAN and the screened hybrid HSE06 each relaxed all the atoms, at a fixed lattice. The learned potential PET-MAD, which knows no charge, relaxed 52 starts of the bare defect and 76 with the passivant, and proposed their forms. Rough neutral single points, and then the relaxed states' orbitals, suggested which charges could be stable with the Fermi level between about -0.2 and 3.5 eV on HSE06's scale below. No charge past ±4 was tried, nor past ±2 in a cell that differs from the clean one only by an O atom or an added H. r²SCAN relaxed the likeliest forms, and any that were built by rule, with the charge +1, 0 or −1 when bare and +2, +1 or 0 with the passivant. In each charge that the bare defect or the passivated one held, it also relaxed any new form among the lowest two that another learned potential found from those forms and 32 or more distortions. For the bare and the passivated defect that search had two rounds, whose starts and forms are counted together, repeats included. The second had more and other distortions, and handed up to twice as many forms to r²SCAN. HSE06 relaxed the lowest of them, and further starts. Each charge's lowest state was then solved again with a free spin and a search for lower electronic states. A charge counts only if it stays at the defect, and its periodic images are removed by this study's own solution of Komsa and Pasquarello's model for layered dielectrics. The single points are only of the charges that HSE06 holds. So small a cell can't show a shallow level. A layer's band edges are calculated apart, in the same functional on a k-mesh, and lined up by the potential at its inner atoms. They are the bulk material's, and lack a thin layer's confinement, though a monolayer's are those of the lone sheet. A crystal's have r²SCAN's shift from spin–orbit coupling, which nothing else has, and a glass's lie in the tails of its bands. No energy has vibrations or temperature.", "known_errors": "Against 10 measured activation energies of H₂'s reaction with dangling bonds and of the H's loss, with zero-point terms, HSE06 was 0.35 eV off on average (16% of their size). That missed our marks, but beat predicting no change between like cases. The others' mean misses were: HISS 0.36 eV (17%), r²SCAN 0.39 eV (18%). At the Si and Ge of a channel, its barriers counted from H₂ in the gas were on average 0.33 eV too low (21%), and its energies to free an H atom 0.48 eV too high (18%). Some of the measured barriers count from H₂ dissolved in the oxide, which could move that first error by 0.1 eV (6%) either way. Those are all in Si, SiGe, SiC or SiO₂, and no other material's, passivant's or step's energy was checked. r²SCAN's anharmonic X–H stretches were on average 2.6% from 12 measured ones, some of them on free surfaces. That failed our check, as it did no better between like cases than predicting no change. Against 10 measured levels of dangling bonds at Si and SiC under SiO₂, HSE06 was 0.58 eV off on average (28% of the gap). That failed our check, as it did no better between like cases than predicting no change. On Si its +1/0 levels were on average 0.31 eV too low (28%), and its 0/−1 levels 0.13 eV too high (12%). On SiC those of a C adatom over a second-layer C, which may not be the measured centre, were 2.01 eV too high (62%). On the hollow site, which was tried afterwards, its +1/0 level was 0.43 eV too low (13%), and its 0/−1 level 0.92 eV too high (28%). Against 46 measured levels of main-group defects in bulk crystals, placed in the middle of such stacks' channels, HSE06 gave a value for 43, and was 0.13 eV off on average (7% of the gap). That missed our marks, but beat predicting no change between like cases. Against 24 measured levels of transition metals placed likewise, HSE06 was 0.18 eV off on average (13% of the gap). That passed our check. Against 9 measured levels in insulators, which are less surely assigned, HSE06 gave a value for 7, and was 0.54 eV off on average (8% of the insulator's calculated gap), mostly too low. That missed our marks, but beat predicting no change between like cases. Against 36 measured valence offsets at insulators, HSE06 was 0.73 eV off on average (36% of their size), mostly too low. That missed our marks, but beat predicting no change between like cases. HSE06's isotropic hyperfine couplings were a median of 22% from 9 measured ones. That missed our marks, but beat predicting no change between like cases. This stack's HSE06 barrier for holes from GaN into amorphous Al₂O₃, at its (0001) face, is 0.65 eV (60%) under the median of 5 laboratories' measurements, which span 1.4 eV. This stack's HSE06 barrier for holes from GaN into amorphous Al₂O₃, at its (000-1) face, is 0.56 eV (28%) under one laboratory's measurement. This stack's HSE06 barrier for electrons from GaN into amorphous Al₂O₃, at its (0001) face, is 0.40 eV (18%) under one laboratory's measurement. A 4×4 k-mesh moved r²SCAN's formation energies of seven defects by up to 0.03 eV (about 1%) in a stack on Si that is 12 Å wide, and a Si vacancy's by 0.18 eV (about 5%) in one of 11 Å. The search for forms had one round unless the method says two, and it can miss a lower one, above all in a glass. After one round, a harder search put some charge over 0.1 eV lower in r²SCAN in 18 of 70 random defects, by 0.55 eV on average (19% of those formation energies) and up to 1.3. After two, a third round did so in 8 of 50 others, by 0.47 eV on average (23% of those formation energies) and up to 1.0. A state with fewer than two unpaired electrons had our DFT code's light search for lower electronic states, and its standard one lowered none of 180 such states. In 139 defects, VASP's r²SCAN levels on the same structures differed by 0.02 eV on average (0.8% of the first layer's HSE06 gap). In 73 cases drawn at random, a wider search from another seed found a passivated form over 0.1 eV lower in r²SCAN for 21, by up to 3.44 eV (74% of its binding energy). In 69 cases, VASP's r²SCAN binding energy on the same structures differed by 0.03 eV on average (0.5%).", "notes": ["The lone interstitial: In HSE06's charge +1 it brings the new bonds N14–Ga59 and N74–H286. In HSE06's charge −1 it brings the new bonds Ga46–H286, Ga48–H286 and Ga58–H286.", "With the passivant: Other charges were tried only in r²SCAN, which gave none that HSE06 took up. This cell can't show a shallow level."], "conventions": "Edges, levels and orbitals count from each functional's own valence edge of GaN, where that layer comes nearest to the bare defect, though a lone interstitial inside that layer counts from the edge at its own place. A built-in field makes that edge vary with depth, which moves any energy that changes the charge. A binding energy is what it takes to remove the passivant, and a reaction energy is negative where passivation gives energy off. An energy at an edge or at mid-gap has the Fermi level there in GaN, and each defect in its lowest held charge. Atoms keep their numbers in the clean stack, added ones follow those, and z runs across the layers. Each near atom is at its periodic image nearest the defect, so a bond may cross the cell's edge. An IAO charge is an atom's charge in our DFT code's intrinsic atomic orbitals.", "band_edges_eV": {"HSE06": {"GaN": {"valence": 0.0, "conduction": 3.21}, "amorphous Al₂O₃": {"valence": -0.37, "conduction": 5.07}}, "HISS": {"GaN": {"valence": 0.0, "conduction": 4.06}, "amorphous Al₂O₃": {"valence": -0.62, "conduction": 5.89}}, "TASK": {"GaN": {"valence": 0.0, "conduction": 3.11}, "amorphous Al₂O₃": {"valence": -0.21, "conduction": 5.91}}, "r²SCAN": {"GaN": {"valence": 0.0, "conduction": 2.36}, "amorphous Al₂O₃": {"valence": -0.11, "conduction": 4.26}}, "G₀W₀ from HSE06, in the bulk crystal, on HSE06's scale, with no like correction to the defect's levels": {"known_error": "G₀W₀'s edges aren't shown to be better than the hybrids'. It has no vertex terms or vibrations, its gap of Si is 1.41 eV, or 26% over the 1.12 measured at room temperature, and a start from r²SCAN made seven crystals' gaps 6 to 15% narrower.", "GaN": {"valence": -0.8, "conduction": 3.11}}}, "binding_energy_eV": {"against a free H atom": {"with both in charge 0": {"HSE06": 3.83, "HISS": 3.94}, "at the valence edge": {"HSE06": 3.83, "HISS": 3.94, "r²SCAN": 3.34}, "at mid-gap": {"HSE06": 2.31, "HISS": 2.34, "r²SCAN": 2.16}, "at the conduction edge": {"HSE06": 0.71, "HISS": 0.32, "r²SCAN": 0.98}}, "against interstitial H, as found at one place 5.1 Å into the GaN": {"at the valence edge, where HSE06 gives that the charge +1": {"HSE06": 0.77, "r²SCAN": 0.82}, "at mid-gap, where HSE06 gives that the charge +1": {"HSE06": 0.86, "r²SCAN": 0.82}, "at the conduction edge, where HSE06 gives that the charge −1": {"HSE06": 0.17, "r²SCAN": 0.6}}}, "reaction_energy_at_mid-gap_eV": {"exchanging atoms with H₂ molecules": {"HSE06": -0.05, "HISS": -0.08, "r²SCAN": 0.17}}, "effect on the gap of GaN": {"bare, it has a deep level in the gap; with the passivant, it is neutral across the gap": ["HSE06", "HISS"], "bare, it has the charge −1 across the gap, as a fixed charge or an ionised acceptor; with the passivant, it is neutral across the gap": ["r²SCAN"]}, "lowest_held_charges_as_the_Fermi_level_rises_through_that_gap": {"bare": {"HSE06": ["0", "−1"], "HISS": ["0", "−1"], "TASK": ["−1"], "r²SCAN": ["−1"]}, "passivated": {"HSE06": ["0"], "HISS": ["0"], "r²SCAN": ["0"]}}, "charge_transition_levels_eV": {"bare": {"0/−1": {"HSE06": 0.09, "HISS": 0.43, "TASK": -0.26}}, "passivated": "No deep level was found."}, "agreement_of_the_functionals": {"spread_of_the_binding_energy_at_mid-gap": "0.18 eV, or 8% of HSE06's binding energy", "all_give_the_reaction_with_the_elements_one_sign": false, "all_give_one_effect_on_the_gap": false}, "bare_at_mid-gap_in_HSE06": [{"charge": "−1", "net_spin_moment_mu_B": 0, "atoms": [{"atom": "Mg286", "bonds_angstrom": {"N74": 2.034, "N65": 2.035, "N64": 2.037, "N94": 2.05}, "bond_angles_degrees": [108.7, 109.0, 109.1, 109.7, 110.0, 110.4], "iao_charge": 1.63}], "new_bonds_angstrom": {"N64–Mg286": 2.04, "N65–Mg286": 2.04, "N74–Mg286": 2.03, "N94–Mg286": 2.05}, "largest_move_of_a_host_atom_angstrom": {"within 5 Å": 0.09, "beyond": 0.04}, "included_correction_for_periodic_images_eV": 0.1}], "passivated_in_HSE06": [{"charge": "0", "net_spin_moment_mu_B": 0, "atoms": [{"atom": "Mg286", "bonds_angstrom": {"H287": 1.958, "N74": 1.966, "N64": 1.969, "N65": 1.969, "N34": 2.355}, "iao_charge": 1.64}, {"atom": "H287", "bonds_angstrom": {"N94": 1.002, "Mg286": 1.958}, "bond_angles_degrees": [176.9], "iao_charge": 0.23}], "new_bonds_angstrom": {"N34–Mg286": 2.36, "N64–Mg286": 1.97, "N65–Mg286": 1.97, "N74–Mg286": 1.97, "N94–H287": 1.0, "Mg286–H287": 1.96}, "largest_move_of_a_host_atom_angstrom": {"within 5 Å": 0.24, "beyond": 0.06}, "included_correction_for_periodic_images_eV": 0.0, "near_atoms_angstrom": {"Mg286": [0.0, -0.02, -0.98], "H287": [0.0, 0.02, 0.98], "N94": [0.0, -0.02, 1.98], "N65": [0.46, 1.89, -0.91], "N74": [-1.89, -0.56, -0.92], "N64": [1.41, -1.39, -0.92], "Ga109": [1.38, -1.32, 2.42], "Ga119": [-1.82, -0.56, 2.43], "Ga110": [0.46, 1.81, 2.47], "Ga90": [-3.09, 0.75, -0.24], "Ga82": [3.09, -0.78, -0.26], "N34": [0.0, 0.0, -3.33], "Ga50": [0.47, 1.88, -2.84], "Ga49": [1.4, -1.36, -2.85], "Ga59": [-1.87, -0.56, -2.86], "N105": [-3.06, 0.75, 1.72], "N97": [3.08, -0.76, 1.7], "N98": [2.18, 2.29, 1.73], "N91": [-0.86, 3.04, 1.75]}}], "hydrogen's_vibrations_in_r²SCAN": {"charge": "0", "harmonic_modes_of_its_H_with_all_other_atoms_held_per_cm": [591, 600, 3563], "their_zero_point_energy_eV": {"H": 0.295, "D": 0.209}}, "higher_forms_with_the_passivant": {"charge 0": {"HSE06": [{"eV_higher": 0.19, "net_spin_moment_mu_B": 0, "new_bonds_angstrom": {"N64–Mg286": 1.97, "N65–Mg286": 2.02, "N74–H287": 1.02, "N94–Mg286": 1.97, "Mg286–H287": 1.83}}], "r²SCAN": [{"eV_higher": 0.18, "net_spin_moment_mu_B": 0, "new_bonds_angstrom": {"N64–Mg286": 1.97, "N65–Mg286": 2.03, "N74–H287": 1.03, "N94–Mg286": 1.97, "Mg286–H287": 1.83}}, {"eV_higher": 0.22, "net_spin_moment_mu_B": 0, "new_bonds_angstrom": {"N64–Mg286": 1.96, "N65–Mg286": 1.96, "N74–H287": 1.02, "N94–Mg286": 2.04, "Mg286–H287": 1.81}}, {"eV_higher": 0.25, "net_spin_moment_mu_B": 0, "new_bonds_angstrom": {"N64–Mg286": 1.96, "N65–H287": 1.02, "N74–Mg286": 1.96, "N94–Mg286": 2.04, "Mg286–H287": 1.81}}, {"eV_higher": 0.52, "net_spin_moment_mu_B": 0, "new_bonds_angstrom": {"N64–Mg286": 2.03, "N65–Mg286": 2.05, "N74–Mg286": 2.03, "Ga83–H287": 1.91, "N94–Mg286": 2.05, "N98–H287": 1.01}, "broken_bonds_angstrom": {"Ga83–N98": 2.8}}]}}, "charges_tried_and_not_held_with_the_passivant": {"r²SCAN": {"+2": "a hole lay in the stack's own filled states, wholly or in part", "+1": "a hole lay in the stack's own filled states, wholly or in part"}}, "run_times": ["r²SCAN relaxation in our DFT code, 35 runs (285 to 286 atoms): 67 to 786 s each on 16 vCPUs (AMD EPYC, AMD EPYC 9755, AMD EPYC 9R45, Intel Xeon, Intel Xeon 6975P-C).", "search of the defect's forms with the learned potential PET-MAD, 6 runs (285 to 286 atoms): 140 to 578 s each on 16 vCPUs (AMD EPYC, Intel Xeon).", "r²SCAN single point with a search for lower states in our DFT code, 5 runs (285 to 286 atoms): 141 to 457 s each on 16 vCPUs (AMD EPYC, AMD EPYC 9755, Intel Xeon).", "r²SCAN rough single points on the proposed forms in our DFT code, 17 runs (285 to 286 atoms): 58 to 297 s each on 16 vCPUs (AMD EPYC, AMD EPYC 9755, Intel Xeon, Intel Xeon 6975P-C).", "relaxations with a learned potential, and not DFT, 11 runs (285 to 286 atoms): 6 to 17 s each on one shared H100.", "r²SCAN relaxation in our DFT code, 23 runs (285 to 286 atoms): 11 to 31 s each on one H100.", "HSE06 relaxation in our DFT code, 4 runs (285 to 286 atoms): 310 to 690 s each on 16 vCPUs (AMD EPYC, Intel Xeon).", "HSE06 single point with a search for lower states in our DFT code, 4 runs (285 to 286 atoms): 611 to 1,440 s each on 32 vCPUs (AMD EPYC, Intel Xeon).", "HSE06 relaxation in our DFT code, 4 runs (285 atoms): 15 to 59 s each on one H200.", "HSE06 single point with a search for lower states in our DFT code (285 atoms): 48 s on one H200.", "HSE06 single point with a search for lower states in our DFT code, 2 runs (285 to 286 atoms): 41 to 44 s each on one H100.", "HISS single point with a search for lower states in our DFT code, 2 runs (285 atoms): 66 to 85 s each on one H200.", "HISS single point with a search for lower states in our DFT code (285 atoms): 607 s on 32 vCPUs (AMD EPYC).", "TASK single point with a search for lower states in our DFT code, 3 runs (285 atoms): 132 to 256 s each on 16 vCPUs (AMD EPYC).", "r²SCAN single point with a search for lower states in our DFT code (286 atoms): 13 s on one H100.", "HSE06 relaxation in our DFT code, 2 runs (286 atoms): 16 to 17 s each on one H100.", "HISS single point with a search for lower states in our DFT code (286 atoms): 70 s on one H100.", "r²SCAN displacements of hydrogen in our DFT code (286 atoms): 349 s on 16 vCPUs (AMD EPYC 9755).", "HSE06 relaxation in our DFT code (286 atoms): 382 s on 32 vCPUs (AMD EPYC)."]}